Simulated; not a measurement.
{"material": "amorphous Hf₀.₈Zr₀.₂O₂ on GaN", "family": "amorphous insulators on GaN and silicon carbide", "design": {"channel": "GaN", "host": "Hf", "guest": "Zr", "share": 0.2, "nitrogen": 0}, "what": "one periodic stack of amorphous Hf₀.₈Zr₀.₂O₂ and GaN(0001), with two interfaces", "formula": "Ga120Hf28Zr7H18N120O79", "method": "Quenched from the melt with the learned potential PET-MAD, and partly relaxed in r²SCAN with the channel's inner planes held. The barriers use this stack's line-up, HSE06 edges for the channel, and dielectric-dependent PBE0 edges for the vibrating glass. The channel is two mirrored halves, whose backs are capped with hydrogen and face each other across a gap.", "check_against_measurements": {"summary": "Barriers for holes were compared with 18 photoemission values from three groups, mostly of simple oxides on GaN. A change of insulator within one group's values was 0.63 eV off, against 1.03 eV for predicting no change, but among the metal oxides alone it was hardly better than predicting no change. Barriers for electrons failed the same check (1.6 eV off, no better than no change), and oxynitrides, the interface's own dipole and the other properties are unchecked.", "properties": {"barrier for holes": {"bar": "missed, with an error in a change of 0.63 eV, where 0.5 was allowed and predicting no change gives 1.03", "least_change_taken_as_resolved": "0.65 eV"}}, "failed": {"barrier for electrons": "an error in a change of 1.63 eV, against a bar of 0.50 and 1.60 for predicting no change"}}, "caveats": ["The hybrid's gaps of these glasses can miss those of real films by about 2 eV either way. Silica's is 9.9 eV against a measured 8.9 (Afanas'ev and Stesmans, 2000), and MgO's barriers on GaN are 2.3 eV for holes and 0.1 for electrons, against a measured 1.2 and 2.8 (Supardan and colleagues, 2019)."], "caution": "Some of these results are doubtful; see the notes after them.", "against_photoemission": "This very pair wasn't compared. In the check's HfO₂ on GaN, the barrier for holes is 0.31 eV above the median of 2 series of measurements (whose values span 1.3 eV). This design may miss by another amount.", "quench_ps": 13.8, "barriers_ev": {"electrons": 1.756, "holes": 1.156}, "r2scan_gap_at_one_k_point_ev": 2.412, "largest_force_left_ev_angstrom": 0.094, "structure_from_learned_potential": {"lattice_angstrom": [[9.567, 5.524, 0.0], [-9.567, 5.524, 0.0], [0.0, 0.0, 44.494]], "sites_fractional": [["Ga", 0.0014, 0.4982, 0.6292], ["Ga", 0.1676, 0.8368, 0.6283], ["Ga", 0.0028, 0.9998, 0.6327], ["Ga", 0.1718, 0.331, 0.63], ["Ga", 0.3368, 0.6724, 0.6309], ["Ga", 0.3331, 0.1642, 0.6273], ["Ga", 0.5005, 0.5052, 0.6314], ["Ga", 0.6703, 0.8362, 0.6313], ["Ga", 0.5021, 0.0018, 0.6293], ["Ga", 0.6709, 0.3376, 0.6276], ["Ga", 0.8386, 0.6661, 0.6302], ["Ga", 0.839, 0.1671, 0.6333], ["N", 0.1675, 0.6672, 0.6164], ["N", 0.3365, 0.0001, 0.614], ["N", 0.1658, 0.1637, 0.6155], ["N", 0.3324, 0.5027, 0.6163], ["N", 0.5039, 0.8358, 0.6159], ["N", 0.5009, 0.3374, 0.6161], ["N", 0.6714, 0.6686, 0.6171], ["N", 0.8384, 0.0025, 0.6171], ["N", 0.6727, 0.1682, 0.6169], ["N", 0.8375, 0.5012, 0.6146], ["N", 0.0001, 0.8355, 0.6157], ["N", 0.0036, 0.3313, 0.6165], ["Ga", 0.1671, 0.6665, 0.5722], ["Ga", 0.3339, 0.9998, 0.5711], ["Ga", 0.1653, 0.1656, 0.5719], ["Ga", 0.333, 0.5004, 0.5724], ["Ga", 0.5007, 0.8334, 0.5722], ["Ga", 0.5, 0.3346, 0.572], ["Ga", 0.6674, 0.6672, 0.5728], ["Ga", 0.8345, 0.0007, 0.5731], ["Ga", 0.6682, 0.1663, 0.5725], ["Ga", 0.8344, 0.5009, 0.5714], ["Ga", 0.9997, 0.8342, 0.5721], ["Ga", 1.0, 0.3321, 0.5725], ["N", 0.0, 0.5, 0.5578], ["N", 0.1667, 0.8333, 0.5578], ["N", 0.0, 0.0, 0.5578], ["N", 0.1667, 0.3333, 0.5578], ["N", 0.3333, 0.6667, 0.5578], ["N", 0.3333, 0.1667, 0.5578], ["N", 0.5, 0.5, 0.5578], ["N", 0.6667, 0.8333, 0.5578], ["N", 0.5, 0.0, 0.5578], ["N", 0.6667, 0.3333, 0.5578], ["N", 0.8333, 0.6667, 0.5578], ["N", 0.8333, 0.1667, 0.5578], ["Ga", 0.0, 0.5, 0.5138], ["Ga", 0.1667, 0.8333, 0.5138], ["Ga", 0.0, 0.0, 0.5138], ["Ga", 0.1667, 0.3333, 0.5138], ["Ga", 0.3333, 0.6667, 0.5138], ["Ga", 0.3333, 0.1667, 0.5138], ["Ga", 0.5, 0.5, 0.5138], ["Ga", 0.6667, 0.8333, 0.5138], ["Ga", 0.5, 0.0, 0.5138], ["Ga", 0.6667, 0.3333, 0.5138], ["Ga", 0.8333, 0.6667, 0.5138], ["Ga", 0.8333, 0.1667, 0.5138], ["N", 0.1667, 0.6667, 0.4995], ["N", 0.3333, 1.0, 0.4995], ["N", 0.1667, 0.1667, 0.4995], ["N", 0.3333, 0.5, 0.4995], ["N", 0.5, 0.8333, 0.4995], ["N", 0.5, 0.3333, 0.4995], ["N", 0.6667, 0.6667, 0.4995], ["N", 0.8333, 1.0, 0.4995], ["N", 0.6667, 0.1667, 0.4995], ["N", 0.8333, 0.5, 0.4995], ["N", 0.0, 0.8333, 0.4995], ["N", 1.0, 0.3333, 0.4995], ["Ga", 0.1667, 0.6667, 0.4555], ["Ga", 0.3333, 1.0, 0.4555], ["Ga", 0.1667, 0.1667, 0.4555], ["Ga", 0.3333, 0.5, 0.4555], ["Ga", 0.5, 0.8333, 0.4555], ["Ga", 0.5, 0.3333, 0.4555], ["Ga", 0.6667, 0.6667, 0.4555], ["Ga", 0.8333, 1.0, 0.4555], ["Ga", 0.6667, 0.1667, 0.4555], ["Ga", 0.8333, 0.5, 0.4555], ["Ga", 0.0, 0.8333, 0.4555], ["Ga", 1.0, 0.3333, 0.4555], ["N", 0.0, 0.5, 0.4411], ["N", 0.1667, 0.8333, 0.4411], ["N", 0.0, 0.0, 0.4411], ["N", 0.1667, 0.3333, 0.4411], ["N", 0.3333, 0.6667, 0.4411], ["N", 0.3333, 0.1667, 0.4411], ["N", 0.5, 0.5, 0.4411], ["N", 0.6667, 0.8333, 0.4411], ["N", 0.5, 0.0, 0.4411], ["N", 0.6667, 0.3333, 0.4411], ["N", 0.8333, 0.6667, 0.4411], ["N", 0.8333, 0.1667, 0.4411], ["Ga", 0.0, 0.5, 0.3971], ["Ga", 0.1667, 0.8333, 0.3971], ["Ga", 0.0, 0.0, 0.3971], ["Ga", 0.1667, 0.3333, 0.3971], ["Ga", 0.3333, 0.6667, 0.3971], ["Ga", 0.3333, 0.1667, 0.3971], ["Ga", 0.5, 0.5, 0.3971], ["Ga", 0.6667, 0.8333, 0.3971], ["Ga", 0.5, 0.0, 0.3971], ["Ga", 0.6667, 0.3333, 0.3971], ["Ga", 0.8333, 0.6667, 0.3971], ["Ga", 0.8333, 0.1667, 0.3971], ["N", 0.1667, 0.6667, 0.3827], ["N", 0.3333, 1.0, 0.3827], ["N", 0.1667, 0.1667, 0.3827], ["N", 0.3333, 0.5, 0.3827], ["N", 0.5, 0.8333, 0.3827], ["N", 0.5, 0.3333, 0.3827], ["N", 0.6667, 0.6667, 0.3827], ["N", 0.8333, 1.0, 0.3827], ["N", 0.6667, 0.1667, 0.3827], ["N", 0.8333, 0.5, 0.3827], ["N", 0.0, 0.8333, 0.3827], ["N", 1.0, 0.3333, 0.3827], ["H", 0.3333, 1.0, 0.3598], ["H", 0.1667, 0.1667, 0.3598], ["H", 0.3333, 0.5, 0.3598], ["H", 0.5, 0.8333, 0.3598], ["H", 0.6667, 0.6667, 0.3598], ["H", 0.6667, 0.1667, 0.3598], ["H", 0.8333, 0.5, 0.3598], ["H", 0.0, 0.8333, 0.3598], ["H", 1.0, 0.3333, 0.3598], ["Ga", 0.9947, 0.4917, 0.9984], ["Ga", 0.1618, 0.8289, 0.9999], ["Ga", 0.9981, 0.9978, 0.0029], ["Ga", 0.1622, 0.3299, 0.9994], ["Ga", 0.3307, 0.6653, 0.0007], ["Ga", 0.3276, 0.161, 0.0011], ["Ga", 0.4963, 0.5008, 0.001], ["Ga", 0.6661, 0.8342, 0.0032], ["Ga", 0.4948, 0.9953, 0.9989], ["Ga", 0.6646, 0.3292, 0.0009], ["Ga", 0.8294, 0.6622, 0.9998], ["Ga", 0.8325, 0.1601, 0.9991], ["N", 0.1614, 0.6615, 0.0134], ["N", 0.3292, 0.9948, 0.0149], ["N", 0.1647, 0.1662, 0.0151], ["N", 0.3291, 0.4979, 0.0141], ["N", 0.4967, 0.8321, 0.0151], ["N", 0.4961, 0.3319, 0.0139], ["N", 0.6633, 0.6645, 0.0151], ["N", 0.8327, 0.998, 0.0162], ["N", 0.6643, 0.1611, 0.0132], ["N", 0.8309, 0.4958, 0.0144], ["N", 0.9962, 0.828, 0.0146], ["N", 0.9965, 0.3275, 0.0146], ["Ga", 0.1655, 0.6656, 0.0578], ["Ga", 0.333, 0.999, 0.0584], ["Ga", 0.1668, 0.1674, 0.0587], ["Ga", 0.3325, 0.4995, 0.0583], ["Ga", 0.4993, 0.8336, 0.0587], ["Ga", 0.4996, 0.3332, 0.0582], ["Ga", 0.6667, 0.6662, 0.0588], ["Ga", 0.8336, 0.0007, 0.0593], ["Ga", 0.6667, 0.1655, 0.0577], ["Ga", 0.8337, 0.4995, 0.0581], ["Ga", 0.9996, 0.8321, 0.0585], ["Ga", 0.9996, 0.3326, 0.058], ["N", 0.0, 0.5, 0.0728], ["N", 0.1667, 0.8333, 0.0728], ["N", 0.0, 0.0, 0.0728], ["N", 0.1667, 0.3333, 0.0728], ["N", 0.3333, 0.6667, 0.0728], ["N", 0.3333, 0.1667, 0.0728], ["N", 0.5, 0.5, 0.0728], ["N", 0.6667, 0.8333, 0.0728], ["N", 0.5, 0.0, 0.0728], ["N", 0.6667, 0.3333, 0.0728], ["N", 0.8333, 0.6667, 0.0728], ["N", 0.8333, 0.1667, 0.0728], ["Ga", 0.0, 0.5, 0.1167], ["Ga", 0.1667, 0.8333, 0.1167], ["Ga", 0.0, 0.0, 0.1167], ["Ga", 0.1667, 0.3333, 0.1167], ["Ga", 0.3333, 0.6667, 0.1167], ["Ga", 0.3333, 0.1667, 0.1167], ["Ga", 0.5, 0.5, 0.1167], ["Ga", 0.6667, 0.8333, 0.1167], ["Ga", 0.5, 0.0, 0.1167], ["Ga", 0.6667, 0.3333, 0.1167], ["Ga", 0.8333, 0.6667, 0.1167], ["Ga", 0.8333, 0.1667, 0.1167], ["N", 0.1667, 0.6667, 0.1311], ["N", 0.3333, 1.0, 0.1311], ["N", 0.1667, 0.1667, 0.1311], ["N", 0.3333, 0.5, 0.1311], ["N", 0.5, 0.8333, 0.1311], ["N", 0.5, 0.3333, 0.1311], ["N", 0.6667, 0.6667, 0.1311], ["N", 0.8333, 1.0, 0.1311], ["N", 0.6667, 0.1667, 0.1311], ["N", 0.8333, 0.5, 0.1311], ["N", 0.0, 0.8333, 0.1311], ["N", 1.0, 0.3333, 0.1311], ["Ga", 0.1667, 0.6667, 0.1751], ["Ga", 0.3333, 1.0, 0.1751], ["Ga", 0.1667, 0.1667, 0.1751], ["Ga", 0.3333, 0.5, 0.1751], ["Ga", 0.5, 0.8333, 0.1751], ["Ga", 0.5, 0.3333, 0.1751], ["Ga", 0.6667, 0.6667, 0.1751], ["Ga", 0.8333, 1.0, 0.1751], ["Ga", 0.6667, 0.1667, 0.1751], ["Ga", 0.8333, 0.5, 0.1751], ["Ga", 0.0, 0.8333, 0.1751], ["Ga", 1.0, 0.3333, 0.1751], ["N", 0.0, 0.5, 0.1895], ["N", 0.1667, 0.8333, 0.1895], ["N", 0.0, 0.0, 0.1895], ["N", 0.1667, 0.3333, 0.1895], ["N", 0.3333, 0.6667, 0.1895], ["N", 0.3333, 0.1667, 0.1895], ["N", 0.5, 0.5, 0.1895], ["N", 0.6667, 0.8333, 0.1895], ["N", 0.5, 0.0, 0.1895], ["N", 0.6667, 0.3333, 0.1895], ["N", 0.8333, 0.6667, 0.1895], ["N", 0.8333, 0.1667, 0.1895], ["Ga", 0.0, 0.5, 0.2335], ["Ga", 0.1667, 0.8333, 0.2335], ["Ga", 0.0, 0.0, 0.2335], ["Ga", 0.1667, 0.3333, 0.2335], ["Ga", 0.3333, 0.6667, 0.2335], ["Ga", 0.3333, 0.1667, 0.2335], ["Ga", 0.5, 0.5, 0.2335], ["Ga", 0.6667, 0.8333, 0.2335], ["Ga", 0.5, 0.0, 0.2335], ["Ga", 0.6667, 0.3333, 0.2335], ["Ga", 0.8333, 0.6667, 0.2335], ["Ga", 0.8333, 0.1667, 0.2335], ["N", 0.1667, 0.6667, 0.2479], ["N", 0.3333, 1.0, 0.2479], ["N", 0.1667, 0.1667, 0.2479], ["N", 0.3333, 0.5, 0.2479], ["N", 0.5, 0.8333, 0.2479], ["N", 0.5, 0.3333, 0.2479], ["N", 0.6667, 0.6667, 0.2479], ["N", 0.8333, 1.0, 0.2479], ["N", 0.6667, 0.1667, 0.2479], ["N", 0.8333, 0.5, 0.2479], ["N", 0.0, 0.8333, 0.2479], ["N", 1.0, 0.3333, 0.2479], ["H", 0.3333, 1.0, 0.2708], ["H", 0.1667, 0.1667, 0.2708], ["H", 0.3333, 0.5, 0.2708], ["H", 0.5, 0.8333, 0.2708], ["H", 0.6667, 0.6667, 0.2708], ["H", 0.6667, 0.1667, 0.2708], ["H", 0.8333, 0.5, 0.2708], ["H", 0.0, 0.8333, 0.2708], ["H", 1.0, 0.3333, 0.2708], ["O", 0.6743, 0.8533, 0.9618], ["O", 0.2191, 0.6709, 0.8975], ["Zr", 0.6959, 0.3335, 0.8656], ["Hf", 0.4403, 0.6268, 0.7031], ["O", 0.8507, 0.6312, 0.727], ["O", 0.2198, 0.819, 0.765], ["Hf", 0.4935, 0.0604, 0.8255], ["O", 0.7867, 0.3126, 0.7837], ["Hf", 0.0403, 0.5149, 0.8739], ["Hf", 0.0038, 0.8154, 0.7005], ["Hf", 0.1496, 0.9926, 0.9327], ["O", 0.4645, 0.6149, 0.8413], ["Zr", 0.4634, 0.367, 0.7593], ["O", 0.403, 0.86, 0.8416], ["O", 0.5523, 0.9971, 0.7851], ["O", 0.9987, 0.9906, 0.9613], ["O", 0.4844, 0.8329, 0.9072], ["O", 0.034, 0.7386, 0.8233], ["O", 0.1597, 0.8286, 0.9574], ["O", 0.494, 0.5211, 0.9573], ["O", 0.1326, 0.3815, 0.9016], ["Hf", 0.4815, 0.1544, 0.9314], ["O", 0.6115, 0.1982, 0.8994], ["O", 0.7043, 0.4964, 0.8332], ["Hf", 0.2044, 0.1696, 0.7018], ["Hf", 0.5111, 0.8167, 0.7653], ["Hf", 0.0459, 0.1528, 0.7684], ["O", 0.3064, 0.1349, 0.9602], ["O", 0.3275, 0.6721, 0.784], ["O", 0.3738, 0.7579, 0.7289], ["O", 0.6176, 0.7952, 0.7278], ["O", 0.6689, 0.3152, 0.7242], ["O", 0.1645, 0.3353, 0.9578], ["Hf", 0.1606, 0.6115, 0.7459], ["Hf", 0.6475, 0.4805, 0.937], ["Hf", 0.3226, 0.8593, 0.6962], ["O", 0.484, 0.5409, 0.6706], ["O", 0.6223, 0.7411, 0.7845], ["O", 0.0783, 0.9935, 0.7822], ["Hf", 0.0395, 0.3455, 0.6973], ["O", 0.1092, 0.3337, 0.7886], ["Hf", 0.798, 0.9853, 0.7037], ["O", 0.0326, 0.0182, 0.8487], ["O", 0.8488, 0.1372, 0.9581], ["O", 0.5246, 0.5444, 0.7342], ["O", 0.9068, 0.1127, 0.9034], ["O", 0.4822, 0.0191, 0.6705], ["O", 0.6749, 0.3497, 0.6693], ["Zr", 0.3888, 0.7053, 0.8703], ["O", 0.7052, 0.7598, 0.9111], ["O", 0.3286, 0.1565, 0.6686], ["O", 0.4184, 0.4448, 0.7967], ["Hf", 0.9681, 0.8736, 0.8177], ["O", 0.7195, 0.0688, 0.7329], ["O", 0.8768, 0.8737, 0.726], ["O", 0.8922, 0.4346, 0.8371], ["O", 0.8759, 0.6565, 0.6707], ["O", 0.6624, 0.4928, 0.7751], ["Zr", 0.8515, 0.53, 0.7996], ["O", 0.4575, 0.3245, 0.9197], ["Hf", 0.8408, 0.7147, 0.8839], ["O", 0.7039, 0.1547, 0.8395], ["O", 0.9806, 0.4535, 0.9585], ["O", 0.6784, 0.8631, 0.6719], ["O", 0.1717, 0.9871, 0.7214], ["Zr", 0.0775, 0.1844, 0.8724], ["Hf", 0.6129, 0.6018, 0.8167], ["O", 0.8829, 0.3685, 0.8974], ["O", 0.9832, 0.4621, 0.6705], ["O", 0.2072, 0.5909, 0.8411], ["O", 0.2477, 0.2098, 0.7551], ["Hf", 0.724, 0.6936, 0.7486], ["Zr", 0.84, 0.4796, 0.6999], ["O", 0.9694, 0.8887, 0.9085], ["O", 0.3524, 0.7153, 0.6722], ["O", 0.784, 0.7615, 0.8445], ["O", 0.0109, 0.9919, 0.6754], ["Hf", 0.8781, 0.2441, 0.8156], ["O", 0.7107, 0.5088, 0.8948], ["O", 0.0486, 0.5745, 0.7846], ["O", 0.2653, 0.3206, 0.8524], ["O", 0.5106, 0.222, 0.8458], ["O", 0.4083, 0.5612, 0.9029], ["O", 0.9783, 0.6525, 0.8799], ["O", 0.3549, 0.6916, 0.959], ["O", 0.8789, 0.0815, 0.7951], ["Hf", 0.2989, 0.3705, 0.9238], ["O", 0.1164, 0.7106, 0.7134], ["O", 0.867, 0.169, 0.6756], ["O", 0.4364, 0.0408, 0.7264], ["O", 0.2307, 0.4936, 0.7183], ["O", 0.0217, 0.1731, 0.723], ["Hf", 0.2175, 0.7562, 0.8092], ["O", 0.1859, 0.1681, 0.909], ["Zr", 0.2572, 0.4393, 0.8224], ["Hf", 0.3072, 0.8139, 0.9315], ["Hf", 0.9673, 0.3086, 0.9314], ["O", 0.4109, 0.2865, 0.7144], ["O", 0.1721, 0.3045, 0.6722], ["Hf", 0.8436, 0.9573, 0.9326], ["O", 0.9672, 0.4334, 0.7279], ["O", 0.7962, 0.6343, 0.9597], ["O", 0.2923, 0.9733, 0.8093], ["O", 0.8371, 0.7181, 0.7883], ["O", 0.6371, 0.3166, 0.9591], ["O", 0.4689, 0.9906, 0.9574], ["O", 0.4737, 0.189, 0.775], ["Hf", 0.5079, 0.1988, 0.6928], ["Hf", 0.6423, 0.1698, 0.7551], ["O", 0.0298, 0.3106, 0.8462], ["Hf", 0.2718, 0.0227, 0.7646], ["Hf", 0.5252, 0.7069, 0.9342], ["O", 0.1733, 0.8581, 0.6692], ["O", 0.3093, 0.9826, 0.9111]]}, "structure_after_r2scan": {"lattice_angstrom": [[9.567, 5.524, 0.0], [-9.567, 5.524, 0.0], [0.0, 0.0, 44.494]], "sites_fractional": [["Ga", 0.0007, 0.4962, 0.6293], ["Ga", 0.1675, 0.8355, 0.6287], ["Ga", 0.0019, 0.9976, 0.6329], ["Ga", 0.1714, 0.3293, 0.6303], ["Ga", 0.3364, 0.6716, 0.6312], ["Ga", 0.3323, 0.1627, 0.6277], ["Ga", 0.5005, 0.5043, 0.6318], ["Ga", 0.6697, 0.8344, 0.6316], ["Ga", 0.5013, 0.0005, 0.6296], ["Ga", 0.6703, 0.3359, 0.6278], ["Ga", 0.8385, 0.6644, 0.6303], ["Ga", 0.8386, 0.1652, 0.633], ["N", 0.167, 0.6659, 0.6166], ["N", 0.336, 0.9991, 0.6142], ["N", 0.1653, 0.1621, 0.6157], ["N", 0.3323, 0.5019, 0.6167], ["N", 0.5037, 0.8349, 0.6161], ["N", 0.5003, 0.336, 0.6164], ["N", 0.6712, 0.6673, 0.6172], ["N", 0.8377, 0.0004, 0.6171], ["N", 0.6722, 0.1668, 0.617], ["N", 0.837, 0.4994, 0.6147], ["N", 0.0002, 0.834, 0.6158], ["N", 0.0036, 0.3298, 0.6164], ["Ga", 0.167, 0.6665, 0.5724], ["Ga", 0.3338, 0.9997, 0.5713], ["Ga", 0.1653, 0.1654, 0.5721], ["Ga", 0.3329, 0.5004, 0.5727], ["Ga", 0.5007, 0.8335, 0.5724], ["Ga", 0.4999, 0.3345, 0.5722], ["Ga", 0.6674, 0.667, 0.573], ["Ga", 0.8344, 0.0003, 0.5732], ["Ga", 0.668, 0.1661, 0.5726], ["Ga", 0.8343, 0.5007, 0.5715], ["Ga", 0.9997, 0.8341, 0.5723], ["Ga", 0.0001, 0.3321, 0.5726], ["N", 0.0, 0.5, 0.5578], ["N", 0.1667, 0.8333, 0.5578], ["N", 0.0, 0.0, 0.5578], ["N", 0.1667, 0.3333, 0.5578], ["N", 0.3333, 0.6667, 0.5578], ["N", 0.3333, 0.1667, 0.5578], ["N", 0.5, 0.5, 0.5578], ["N", 0.6667, 0.8333, 0.5578], ["N", 0.5, 0.0, 0.5578], ["N", 0.6667, 0.3333, 0.5578], ["N", 0.8333, 0.6667, 0.5578], ["N", 0.8333, 0.1667, 0.5578], ["Ga", 0.0, 0.5, 0.5138], ["Ga", 0.1667, 0.8333, 0.5138], ["Ga", 0.0, 0.0, 0.5138], ["Ga", 0.1667, 0.3333, 0.5138], ["Ga", 0.3333, 0.6667, 0.5138], ["Ga", 0.3333, 0.1667, 0.5138], ["Ga", 0.5, 0.5, 0.5138], ["Ga", 0.6667, 0.8333, 0.5138], ["Ga", 0.5, 0.0, 0.5138], ["Ga", 0.6667, 0.3333, 0.5138], ["Ga", 0.8333, 0.6667, 0.5138], ["Ga", 0.8333, 0.1667, 0.5138], ["N", 0.1667, 0.6667, 0.4995], ["N", 0.3333, 1.0, 0.4995], ["N", 0.1667, 0.1667, 0.4995], ["N", 0.3333, 0.5, 0.4995], ["N", 0.5, 0.8333, 0.4995], ["N", 0.5, 0.3333, 0.4995], ["N", 0.6667, 0.6667, 0.4995], ["N", 0.8333, 1.0, 0.4995], ["N", 0.6667, 0.1667, 0.4995], ["N", 0.8333, 0.5, 0.4995], ["N", 0.0, 0.8333, 0.4995], ["N", 1.0, 0.3333, 0.4995], ["Ga", 0.1667, 0.6667, 0.4555], ["Ga", 0.3333, 1.0, 0.4555], ["Ga", 0.1667, 0.1667, 0.4555], ["Ga", 0.3333, 0.5, 0.4555], ["Ga", 0.5, 0.8333, 0.4555], ["Ga", 0.5, 0.3333, 0.4555], ["Ga", 0.6667, 0.6667, 0.4555], ["Ga", 0.8333, 1.0, 0.4555], ["Ga", 0.6667, 0.1667, 0.4555], ["Ga", 0.8333, 0.5, 0.4555], ["Ga", 0.0, 0.8333, 0.4555], ["Ga", 1.0, 0.3333, 0.4555], ["N", 0.0, 0.5, 0.4411], ["N", 0.1667, 0.8333, 0.4411], ["N", 0.0, 0.0, 0.4411], ["N", 0.1667, 0.3333, 0.4411], ["N", 0.3333, 0.6667, 0.4411], ["N", 0.3333, 0.1667, 0.4411], ["N", 0.5, 0.5, 0.4411], ["N", 0.6667, 0.8333, 0.4411], ["N", 0.5, 0.0, 0.4411], ["N", 0.6667, 0.3333, 0.4411], ["N", 0.8333, 0.6667, 0.4411], ["N", 0.8333, 0.1667, 0.4411], ["Ga", 0.0, 0.5, 0.3971], ["Ga", 0.1667, 0.8333, 0.3971], ["Ga", 0.0, 0.0, 0.3971], ["Ga", 0.1667, 0.3333, 0.3971], ["Ga", 0.3333, 0.6667, 0.3971], ["Ga", 0.3333, 0.1667, 0.3971], ["Ga", 0.5, 0.5, 0.3971], ["Ga", 0.6667, 0.8333, 0.3971], ["Ga", 0.5, 0.0, 0.3971], ["Ga", 0.6667, 0.3333, 0.3971], ["Ga", 0.8333, 0.6667, 0.3971], ["Ga", 0.8333, 0.1667, 0.3971], ["N", 0.1667, 0.6667, 0.3827], ["N", 0.3333, 1.0, 0.3827], ["N", 0.1667, 0.1667, 0.3827], ["N", 0.3333, 0.5, 0.3827], ["N", 0.5, 0.8333, 0.3827], ["N", 0.5, 0.3333, 0.3827], ["N", 0.6667, 0.6667, 0.3827], ["N", 0.8333, 1.0, 0.3827], ["N", 0.6667, 0.1667, 0.3827], ["N", 0.8333, 0.5, 0.3827], ["N", 0.0, 0.8333, 0.3827], ["N", 1.0, 0.3333, 0.3827], ["H", 0.3333, 1.0, 0.3598], ["H", 0.1667, 0.1667, 0.3598], ["H", 0.3333, 0.5, 0.3598], ["H", 0.5, 0.8333, 0.3598], ["H", 0.6667, 0.6667, 0.3598], ["H", 0.6667, 0.1667, 0.3598], ["H", 0.8333, 0.5, 0.3598], ["H", 0.0, 0.8333, 0.3598], ["H", 1.0, 0.3333, 0.3598], ["Ga", 0.9974, 0.4964, 0.9978], ["Ga", 0.1624, 0.8326, 0.0001], ["Ga", 0.9991, 0.0023, 0.0032], ["Ga", 0.1642, 0.3339, 0.9992], ["Ga", 0.3316, 0.6691, 0.0008], ["Ga", 0.3286, 0.1648, 0.0008], ["Ga", 0.4984, 0.5048, 0.0003], ["Ga", 0.6672, 0.8385, 0.0034], ["Ga", 0.4957, 0.9988, 0.9988], ["Ga", 0.6652, 0.3323, 0.0008], ["Ga", 0.8301, 0.6661, 0.9992], ["Ga", 0.8352, 0.1671, 0.9987], ["N", 0.1629, 0.6657, 0.0135], ["N", 0.3302, 0.9987, 0.0148], ["N", 0.1664, 0.17, 0.0152], ["N", 0.3315, 0.5019, 0.014], ["N", 0.4975, 0.8357, 0.0151], ["N", 0.4972, 0.3357, 0.0138], ["N", 0.6648, 0.6684, 0.0149], ["N", 0.8337, 0.0035, 0.016], ["N", 0.6654, 0.1646, 0.0132], ["N", 0.8325, 0.4995, 0.0138], ["N", 0.9965, 0.8316, 0.0145], ["N", 0.999, 0.3325, 0.0144], ["Ga", 0.1655, 0.666, 0.0578], ["Ga", 0.3331, 0.9996, 0.0583], ["Ga", 0.1671, 0.168, 0.0586], ["Ga", 0.3328, 0.5, 0.0581], ["Ga", 0.4992, 0.8341, 0.0586], ["Ga", 0.4995, 0.3338, 0.0581], ["Ga", 0.6668, 0.6665, 0.0585], ["Ga", 0.8336, 0.0014, 0.0591], ["Ga", 0.6667, 0.1658, 0.0576], ["Ga", 0.834, 0.5001, 0.0577], ["Ga", 0.9994, 0.8324, 0.0584], ["Ga", 0.9999, 0.3332, 0.0578], ["N", 0.0, 0.5, 0.0728], ["N", 0.1667, 0.8333, 0.0728], ["N", 0.0, 0.0, 0.0728], ["N", 0.1667, 0.3333, 0.0728], ["N", 0.3333, 0.6667, 0.0728], ["N", 0.3333, 0.1667, 0.0728], ["N", 0.5, 0.5, 0.0728], ["N", 0.6667, 0.8333, 0.0728], ["N", 0.5, 0.0, 0.0728], ["N", 0.6667, 0.3333, 0.0728], ["N", 0.8333, 0.6667, 0.0728], ["N", 0.8333, 0.1667, 0.0728], ["Ga", 0.0, 0.5, 0.1167], ["Ga", 0.1667, 0.8333, 0.1167], ["Ga", 0.0, 0.0, 0.1167], ["Ga", 0.1667, 0.3333, 0.1167], ["Ga", 0.3333, 0.6667, 0.1167], ["Ga", 0.3333, 0.1667, 0.1167], ["Ga", 0.5, 0.5, 0.1167], ["Ga", 0.6667, 0.8333, 0.1167], ["Ga", 0.5, 0.0, 0.1167], ["Ga", 0.6667, 0.3333, 0.1167], ["Ga", 0.8333, 0.6667, 0.1167], ["Ga", 0.8333, 0.1667, 0.1167], ["N", 0.1667, 0.6667, 0.1311], ["N", 0.3333, 1.0, 0.1311], ["N", 0.1667, 0.1667, 0.1311], ["N", 0.3333, 0.5, 0.1311], ["N", 0.5, 0.8333, 0.1311], ["N", 0.5, 0.3333, 0.1311], ["N", 0.6667, 0.6667, 0.1311], ["N", 0.8333, 1.0, 0.1311], ["N", 0.6667, 0.1667, 0.1311], ["N", 0.8333, 0.5, 0.1311], ["N", 0.0, 0.8333, 0.1311], ["N", 1.0, 0.3333, 0.1311], ["Ga", 0.1667, 0.6667, 0.1751], ["Ga", 0.3333, 1.0, 0.1751], ["Ga", 0.1667, 0.1667, 0.1751], ["Ga", 0.3333, 0.5, 0.1751], ["Ga", 0.5, 0.8333, 0.1751], ["Ga", 0.5, 0.3333, 0.1751], ["Ga", 0.6667, 0.6667, 0.1751], ["Ga", 0.8333, 1.0, 0.1751], ["Ga", 0.6667, 0.1667, 0.1751], ["Ga", 0.8333, 0.5, 0.1751], ["Ga", 0.0, 0.8333, 0.1751], ["Ga", 1.0, 0.3333, 0.1751], ["N", 0.0, 0.5, 0.1895], ["N", 0.1667, 0.8333, 0.1895], ["N", 0.0, 0.0, 0.1895], ["N", 0.1667, 0.3333, 0.1895], ["N", 0.3333, 0.6667, 0.1895], ["N", 0.3333, 0.1667, 0.1895], ["N", 0.5, 0.5, 0.1895], ["N", 0.6667, 0.8333, 0.1895], ["N", 0.5, 0.0, 0.1895], ["N", 0.6667, 0.3333, 0.1895], ["N", 0.8333, 0.6667, 0.1895], ["N", 0.8333, 0.1667, 0.1895], ["Ga", 0.0, 0.5, 0.2335], ["Ga", 0.1667, 0.8333, 0.2335], ["Ga", 0.0, 0.0, 0.2335], ["Ga", 0.1667, 0.3333, 0.2335], ["Ga", 0.3333, 0.6667, 0.2335], ["Ga", 0.3333, 0.1667, 0.2335], ["Ga", 0.5, 0.5, 0.2335], ["Ga", 0.6667, 0.8333, 0.2335], ["Ga", 0.5, 0.0, 0.2335], ["Ga", 0.6667, 0.3333, 0.2335], ["Ga", 0.8333, 0.6667, 0.2335], ["Ga", 0.8333, 0.1667, 0.2335], ["N", 0.1667, 0.6667, 0.2479], ["N", 0.3333, 1.0, 0.2479], ["N", 0.1667, 0.1667, 0.2479], ["N", 0.3333, 0.5, 0.2479], ["N", 0.5, 0.8333, 0.2479], ["N", 0.5, 0.3333, 0.2479], ["N", 0.6667, 0.6667, 0.2479], ["N", 0.8333, 1.0, 0.2479], ["N", 0.6667, 0.1667, 0.2479], ["N", 0.8333, 0.5, 0.2479], ["N", 0.0, 0.8333, 0.2479], ["N", 1.0, 0.3333, 0.2479], ["H", 0.3333, 1.0, 0.2708], ["H", 0.1667, 0.1667, 0.2708], ["H", 0.3333, 0.5, 0.2708], ["H", 0.5, 0.8333, 0.2708], ["H", 0.6667, 0.6667, 0.2708], ["H", 0.6667, 0.1667, 0.2708], ["H", 0.8333, 0.5, 0.2708], ["H", 0.0, 0.8333, 0.2708], ["H", 1.0, 0.3333, 0.2708], ["O", 0.674, 0.8611, 0.9623], ["O", 0.2101, 0.6741, 0.897], ["Zr", 0.685, 0.3258, 0.8641], ["Hf", 0.4427, 0.6268, 0.7032], ["O", 0.8456, 0.6243, 0.7266], ["O", 0.2202, 0.8154, 0.7651], ["Hf", 0.474, 0.0575, 0.824], ["O", 0.779, 0.3097, 0.7827], ["Hf", 0.0312, 0.5694, 0.8705], ["Hf", 0.0012, 0.8096, 0.7007], ["Hf", 0.1446, 0.9963, 0.9331], ["O", 0.4546, 0.6066, 0.8417], ["Zr", 0.4593, 0.3629, 0.7595], ["O", 0.3965, 0.8548, 0.8399], ["O", 0.5417, 0.9853, 0.7844], ["O", 0.9989, 0.0031, 0.9619], ["O", 0.4732, 0.8329, 0.9069], ["O", 0.0316, 0.7048, 0.8275], ["O", 0.1568, 0.8337, 0.9578], ["O", 0.5011, 0.5284, 0.9567], ["O", 0.1421, 0.3741, 0.9008], ["Hf", 0.481, 0.1575, 0.9309], ["O", 0.6296, 0.2157, 0.9017], ["O", 0.6881, 0.4774, 0.8318], ["Hf", 0.2028, 0.1654, 0.7023], ["Hf", 0.5098, 0.807, 0.7662], ["Hf", 0.0384, 0.1488, 0.7682], ["O", 0.3079, 0.1435, 0.9597], ["O", 0.3245, 0.661, 0.7838], ["O", 0.3748, 0.7554, 0.7294], ["O", 0.6209, 0.7942, 0.729], ["O", 0.6632, 0.3117, 0.7252], ["O", 0.1728, 0.3428, 0.9579], ["Hf", 0.1589, 0.604, 0.7454], ["Hf", 0.6527, 0.483, 0.9362], ["Hf", 0.3218, 0.8576, 0.697], ["O", 0.4852, 0.5379, 0.6712], ["O", 0.6255, 0.7344, 0.7859], ["O", 0.0703, 0.9919, 0.7838], ["Hf", 0.0363, 0.3395, 0.697], ["O", 0.1113, 0.3318, 0.7867], ["Hf", 0.7973, 0.9801, 0.7037], ["O", 0.0191, 0.0012, 0.8493], ["O", 0.855, 0.1575, 0.9575], ["O", 0.5181, 0.5427, 0.7356], ["O", 0.9065, 0.1314, 0.9026], ["O", 0.4801, 0.0167, 0.6708], ["O", 0.6735, 0.3455, 0.6695], ["Zr", 0.38, 0.6996, 0.8707], ["O", 0.7011, 0.792, 0.9091], ["O", 0.3266, 0.1538, 0.669], ["O", 0.4102, 0.4356, 0.7968], ["Hf", 0.9849, 0.8588, 0.8193], ["O", 0.7168, 0.0687, 0.7309], ["O", 0.8775, 0.8699, 0.7265], ["O", 0.8847, 0.4286, 0.8367], ["O", 0.875, 0.6527, 0.6706], ["O", 0.6584, 0.4942, 0.7752], ["Zr", 0.8464, 0.5202, 0.7985], ["O", 0.4645, 0.33, 0.9184], ["Hf", 0.8292, 0.7393, 0.885], ["O", 0.6873, 0.1543, 0.8379], ["O", 0.9958, 0.4693, 0.9578], ["O", 0.6748, 0.8542, 0.6724], ["O", 0.1706, 0.9808, 0.7215], ["Zr", 0.0754, 0.1769, 0.8725], ["Hf", 0.5998, 0.5889, 0.8178], ["O", 0.906, 0.4099, 0.8958], ["O", 0.98, 0.4564, 0.6703], ["O", 0.1982, 0.5848, 0.8418], ["O", 0.2427, 0.2021, 0.7543], ["Hf", 0.7262, 0.6908, 0.7499], ["Zr", 0.8372, 0.4742, 0.7001], ["O", 0.9632, 0.9142, 0.9095], ["O", 0.3519, 0.7145, 0.6725], ["O", 0.7847, 0.7515, 0.8418], ["O", 0.0069, 0.9857, 0.6755], ["Hf", 0.8667, 0.2387, 0.8153], ["O", 0.7156, 0.5309, 0.8939], ["O", 0.0452, 0.5665, 0.7833], ["O", 0.2617, 0.3083, 0.8513], ["O", 0.4904, 0.2055, 0.8492], ["O", 0.4112, 0.568, 0.9031], ["O", 0.9908, 0.7118, 0.8839], ["O", 0.3545, 0.6984, 0.9591], ["O", 0.8602, 0.0871, 0.79], ["Hf", 0.3018, 0.3714, 0.9236], ["O", 0.1138, 0.7054, 0.7136], ["O", 0.8656, 0.1629, 0.6749], ["O", 0.4366, 0.0415, 0.7267], ["O", 0.2292, 0.4907, 0.7173], ["O", 0.0175, 0.1675, 0.7226], ["Hf", 0.2179, 0.745, 0.8085], ["O", 0.1921, 0.1689, 0.9085], ["Zr", 0.2448, 0.4277, 0.823], ["Hf", 0.302, 0.8167, 0.9315], ["Hf", 0.978, 0.3288, 0.9282], ["O", 0.4099, 0.2855, 0.7146], ["O", 0.1704, 0.3001, 0.6722], ["Hf", 0.843, 0.9805, 0.9335], ["O", 0.9643, 0.4269, 0.7274], ["O", 0.7965, 0.641, 0.9589], ["O", 0.262, 0.9563, 0.8113], ["O", 0.8597, 0.7172, 0.7869], ["O", 0.637, 0.3192, 0.9593], ["O", 0.4682, 0.9951, 0.9574], ["O", 0.4623, 0.1744, 0.7786], ["Hf", 0.5064, 0.1971, 0.6932], ["Hf", 0.6353, 0.1587, 0.7548], ["O", 0.0239, 0.2858, 0.8427], ["Hf", 0.2593, 0.0152, 0.7656], ["Hf", 0.5241, 0.7142, 0.9344], ["O", 0.1733, 0.8554, 0.6695], ["O", 0.3084, 0.9869, 0.9115]]}, "definitions": "The barrier for holes is the channel's valence edge less the insulator's, and that for electrons is the insulator's conduction edge less the channel's. By our own rule, the glass's valence edge passes over one filled level for every 20 anions, which in oxides usually puts it 0.2 to 0.7 eV under the highest, and with nitrogen can put it further. Its conduction edge passes over up to as many empty levels that are spread over fewer than ten atoms.", "notes_on_the_results": {"known_limit": "Against 12 measured cases on GaN and SiC, ten of this method's conduction edges were within about 0.8 eV, as often high as low. MgO's was about 3 eV too low, and that of an oxide of Al and Ti 1.5 eV too high. So a change in the barrier for electrons between insulators was no better than predicting none. "}, "run_times": ["r²SCAN and HSE06 on the channel's crystal (4 atoms): 11 s on 16 vCPUs (Intel Xeon).", "melt, quench and vibrations of the glass with PET-MAD, 6 runs (105 atoms): 1,433 to 2,146 s each on 4 vCPUs (AMD EPYC).", "r²SCAN relaxation of the glass in the DFT code, 6 runs (105 atoms): 159 to 619 s each on 16 vCPUs (AMD EPYC, Intel Xeon).", "levels of the glass in the DFT code, once with HSE06 and twice with dielectric-dependent PBE0, 6 runs (105 atoms): 418 to 557 s each on 16 vCPUs (AMD EPYC).", "melt and quench of the insulator on the channel with PET-MAD, 10 runs (282 atoms): 700 to 2,130 s each on 16 vCPUs (AMD EPYC, Intel Xeon).", "r²SCAN relaxation of the stack in the DFT code, 10 runs (372 atoms): 416 to 819 s each on 16 vCPUs (AMD EPYC, Intel Xeon)."]}